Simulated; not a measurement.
{"formula": "Ca3B2N4", "space_group": "Pnnm", "property": "point defect", "of": {"defect": "C on N's site", "site": ["N", "4g", 0.0773, 0.7457, 0]}, "method": {"name": "r²SCAN supercell at one k-point, searched from several starting structures in PBEsol, corrected for its size, and set against HSE06's band edges", "program": "VASP 6.6.1, with our DFT code for the band edges and the permittivity, and pydefect 0.10.1 for the correction", "known_error": "Twenty-four acceptors' levels were 0.26 eV from measured ones on average, and mostly too deep; formation energies were 0.5 eV off for Schottky and Frenkel pairs, nearly all in halides, and a like calculation of neutral oxygen vacancies was 0.8 eV off."}, "notes": ["Each charge's spin was chosen at a k-point that splits degenerate levels, and in PBEsol unless another came close there, so a higher one may be the true one. Only the nearest neighbours are listed, so longer bonds may be left out. HSE06 often makes so wide a gap too narrow, by a few tenths of an eV or, in the widest, by over 2 eV, so levels may lie further from one edge or both than is given, and one just inside the true gap may be missed. The edges' error also passes into the formation energies of charged states, and of those with a shallow or localised carrier.", "The remaining notes are on the crystal's structure and ground state.", "The gap in r²SCAN is typically 20 to 30% too narrow, by our tests."], "caution": "Some of these results are doubtful; see the notes after them.", "values": {"host_band_gap_eV": 3.57, "stable_charges": [1, 0, -1], "transition_levels": [{"charges": "+1/0", "above_valence_band_eV": 0.63, "below_conduction_band_eV": 2.94}, {"charges": "0/-1", "above_valence_band_eV": 1.4, "below_conduction_band_eV": 2.17}], "formation_energy_with_fermi_level_at_valence_band_top_eV": {"+1": 1.36, "0": 1.99, "-1": 3.39}, "formation_energy_with_fermi_level_in_mid_gap_eV": 1.6, "growth_for_these_energies": {"favours_the_defect": "most", "chemical_potentials_from_elements_at_0_K_eV": {"C": -0.1, "N": -2.29}, "in_equilibrium_with": ["solid Ca₂C₃ from our own calculations", "solid CaB₂C₂ from the Materials Project", "solid Ca₅B₃CN₅ from our own calculations"]}, "unpaired_electrons": {"+1": 2, "0": 1, "-1": 0}, "capture_of_a_carrier": {"charge_before": 0, "captures": "electron", "zero_phonon_line_eV": 2.17, "relaxation_energy_eV": 0.72, "mean_phonon_energy_meV": 79, "huang_rhys_factor": 9.1, "classical_barrier_to_nonradiative_capture_eV": 0.73, "emission_peak_if_radiative_eV": 1.45, "emission_width_at_300_K_eV": 0.59}}, "structure": {"cell": {"a": 7.354, "b": 10.429, "c": 10.191}, "sites": [["Ca", "2a", 0, 0, 0], ["Ca", "2b", 0, 0, 0.5], ["Ca", "2c", 0, 0.5, 0], ["Ca", "4g", 0.2471, 0.2416, 0], ["Ca", "8h", 0.0096, 0.7394, 0.2536], ["B", "4g", 0.259, 0.7399, 0], ["B", "8h", 0.238, 0.0043, 0.2553], ["N", "4g", 0.0773, 0.7457, 0], ["N", "4g", 0.4392, 0.728, 0], ["N", "8h", 0.2067, 0.1031, 0.1762], ["N", "8h", 0.2337, 0.4082, 0.1602]], "relaxed_in": "r²SCAN", "starting_structure": "a calculated one from the Alexandria database"}, "ground_state": {"method": "r²SCAN", "program": "our DFT code", "energy_above_hull_meV_per_atom": 0, "magnetic_order": "none"}, "notes_on_the_results": {"notes": ["Charges from +1 to −1 were calculated, in a supercell of 108 atoms whose images lie 12.6 Å apart. There, at one mean-value k-point, away from Γ, VASP relaxed ten defect structures with PBEsol, and then, with r²SCAN, the best at each charge that the defect held. A relaxation stops, often at its first step in the second functional, once it is predicted to gain under 4 meV more in the first or 8 meV in the second, and that gain is counted. One that runs out of steps may have up to 50 meV left. The size correction (after Kumagai and Oba) uses a static permittivity of 13.5 to 14.4 by axis. Of three sites it is on the one that is lowest at a charge of −1, by 0.01 and 0.31 eV in PBEsol. Its other charges were started only there, and on another site its levels may differ. Of the four sites that N has, only three were calculated.", "Aligned by the mean electrostatic potential, HSE06's valence-band top lies 0.49 eV below r²SCAN's, and its conduction-band bottom 0.17 eV above r²SCAN's, whose gap is 2.90 eV with the supercell's settings. Unless it is said below, a deep level stays put while those edges move, so its depth changes by that edge's shift.", "At a charge of −1, it has 1 B at 1.41 Å, where N had 1 B at 1.34 Å. At a charge of 0, with one unpaired electron and 76% of the atoms' spin on one C and one N, it has 1 B at 1.43 Å, where N had 1 B at 1.34 Å. At a charge of +1, with two unpaired electrons and 70% of the atoms' spin on one C and one N, it has 1 B at 1.44 Å, where N had 1 B at 1.34 Å.", "At a charge of 0 the defect can capture an electron from the conduction-band bottom, which frees 2.17 eV. The atoms then move, by 2.0 amu^½ Å in mass-weighted distance, and give 0.72 eV to phonons, so the emission peaks at 1.45 eV. Of that relaxation, 0.31 eV is the correction for the cell's size, mostly for the ions' polarisation beyond it. The motion and its forces are only those within the cell. By the forces that set off that motion, the phonons' mean energy is 79 meV, and so the Huang–Rhys factor is 9.1. That makes the band 0.56 eV wide at half its height in the cold, and 0.59 eV at 300 K. The two states' parabolas cross 0.73 eV up, which is the classical barrier to capture without light. Any error in HSE06's gap passes into these energies. Stiff modes rule the phonons' mean energy, so the Huang–Rhys factor is a lower bound. In our tests in GaN, this method's emission peaks were 0.15 to 0.9 eV too low.", "N₂ is taken as no richer than at 1000 K and 1 bar, and all else is at 0 K. With the Fermi level less than 0.18 eV below the conduction-band bottom its energy is below zero, so it would form until it had pushed the Fermi level back.", "Another form of this crystal is 3 meV per atom lower, so this one may be unstable to a distortion that this supercell can't hold."]}, "run_times": {"this_property": ["Our DFT code, r²SCAN single point (54 atoms, 3×3×3 k-mesh): 15 s on 16 vCPUs (AMD EPYC).", "Our DFT code, HSE06 single point (54 atoms, 3×3×3 k-mesh): 4.8 min on 32 vCPUs (AMD EPYC).", "Our DFT code, r²SCAN single point with band energies (54 atoms, 36 k-points, bands at 4 k-points): 28 s on 16 vCPUs (AMD EPYC).", "Our DFT code, r²SCAN DFPT Γ-point phonons, permittivity and Born charges with their ground state (54 atoms, 24 k-points, further k-points of its own for the field's response): 4.8 min on 16 vCPUs (AMD EPYC).", "pydefect, finite-size charge corrections, 11 runs: 2 to 3 s each on 4 vCPUs, summing to 23 s.", "Its runs, timed or not, include those on the perfect crystal, and any on an element, but not those behind its hull of competing phases."]}}